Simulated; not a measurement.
{"formula": "SrScSi4N7", "space_group": "P6_3mc", "property": "orbital make-up of the electronic states", "method": {"name": "r²SCAN, with Löwdin's projections of the states", "program": "our DFT code", "known_error": "In our tests on 61 crystals, our DFT code and VASP agreed within 0.05 eV on a centre and 1 point on a share nine times in ten, but another choice of orbitals often changes a share by 10 to 60% of itself, and typically moves a centre by 0.1 eV, or by 0.3 for an early metal's d and 0.7 for a metal's p."}, "notes": ["Our DFT code projects the states on free atoms' orbitals, made orthogonal by Löwdin's method, and our own script averages over energy, so counts and shares are approximate.", "A shell's centre is the mean energy of the middle 80% of its filled states, over all its element's atoms, and its marks are the means around their 10% and 90% points. Its count includes its share of the bonds, so a formally empty shell has one too.", "What a shell has below the lowest energy that is counted, as in the 2s bands of N, O and F, is left out, so its count can be short.", "Energies are from the valence-band top, and states are counted down to −12 eV. A shell may have gaps between its marks, so its centre is a mean and needn't be a level. Weight in a distant band can pull a mark far out, and the centre too.", "The shares of the highest filled and the lowest empty state are means over any states that are degenerate with them. Those within 0.3 eV can differ, since a flatter band nearby can outweigh that state.", "The rest of the states lies in shells that aren't named, such as most elements' outer s, or in no orbital, as between the atoms. Most metals' empty p shells aren't projected on, so their neighbours' counts and shares take in part of that weight.", "The empty d shell of Sr is projected on for the shares, and not for the counts.", "The d shells of Sr and Sc are wide enough to take in part of the neighbours' states, so their weight in the filled states can be too high.", "The remaining notes are on the crystal's structure and ground state.", "The gap in r²SCAN is typically 20 to 30% too narrow, by our tests."], "values": {"filled_shells": {"Sc 3d": {"electrons_per_atom": 1.3, "centre_eV": -3.02, "lower_mark_eV": -5.9, "upper_mark_eV": -1.2}, "Si 3p": {"electrons_per_atom": 1.1, "centre_eV": -5.1, "lower_mark_eV": -7.9, "upper_mark_eV": -2.8}, "N 2p": {"electrons_per_atom": 4.5, "centre_eV": -3.45, "lower_mark_eV": -7.2, "upper_mark_eV": -1.0}}, "shares_within_0.3_eV_of_the_valence_band_top_percent": {"N 2p": 92, "Sr 4d": 2, "Sc 3d": 2, "Si 3p": 2, "the rest": 3}, "shares_within_0.3_eV_of_the_conduction_band_bottom_percent": {"Sc 3d": 55, "Si 3p": 14, "Sr 4d": 8, "N 2p": 5, "the rest": 17}, "shares_of_the_highest_filled_state_percent": {"N 2p": 94, "Si 3p": 2, "Sc 3d": 1, "Sr 4d": 1, "the rest": 2}, "shares_of_the_lowest_empty_state_percent": {"Sc 3d": 46, "Si 3p": 14, "N 2p": 5, "Sr 4d": 4, "the rest": 31}}, "structure": {"cell": {"a": 5.898, "c": 9.603}, "sites": [["Sr", "2b", "1/3", "2/3", 0], ["Sc", "2b", "1/3", "2/3", 0.3727], ["Si", "2a", 0, 0, 0.4463], ["Si", "6c", 0.1736, 0.8264, 0.6826], ["N", "2a", 0, 0, 0.2546], ["N", "6c", 0.1572, 0.8428, 0.5051], ["N", "6c", 0.4921, 0.5079, 0.7393]], "relaxed_in": "r²SCAN", "starting_structure": "a calculated one from the Materials Cloud three-dimensional crystals database, as copied in the data set Massive Atomic Diversity"}, "ground_state": {"method": "r²SCAN", "program": "our DFT code", "energy_above_hull_meV_per_atom": 0, "magnetic_order": "none"}, "run_times": {"this_property": ["Our DFT code, r²SCAN single point with density of states, 2 runs (26 atoms, 75 k-points, 726-point k-mesh for the density of states): 25 to 39 s each on 16 vCPUs.", "Of these, the runs added for the analysis of the shells used 6.7 vCPU-minutes.", "Of these, the runs added for the analysis of the band edges used 10 vCPU-minutes."]}}